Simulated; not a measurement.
{"formula": "Sr2FeTaO6", "space_group": "Fm-3m", "property": "electric field gradients and quadrupole couplings", "method": {"name": "r²SCAN+U (U = 2.5 eV on Fe)", "program": "dft", "known_error": "In our tests on 74 crystals, none a known magnet or with a U, 83 quadrupole couplings lay typically 10% from the measured ones, but small ones can be far off, and in four salts with nearly degenerate d orbitals Fe's Mössbauer splittings were mostly 1.6 to 3 times too large."}, "notes": ["The gradients are for atoms at rest. Vzz is the tensor's principal value of largest size. A coupling is the size of eQVzz/h, for the isotope's tabulated quadrupole moment Q (Stone, IAEA, INDC(NDS)-0833, 2021).", "Spin–orbit coupling is left out, which can move the gradients at and beside Ta. In our tests it moved some heavy elements' by next to nothing, and Bi's in Bi₂Se₃ by over half.", "The gradients are those of the magnetic state, whose order, uneven filling of the orbitals or slight distortion can give a site a gradient or an asymmetry that the structure's symmetry forbids. Where it makes a site's atoms differ, the largest is given. An NQR line leaves out the hyperfine field of that order, which would split it.", "The remaining notes are on the crystal's structure and ground state.", "In our tests on oxides, the gap in r²SCAN with a U missed measured ones by 0.5 eV on average, and was about as often too wide as too narrow.", "r²SCAN+U can choose the wrong magnetic order, or give one to a crystal that really has none."], "caution": "The crystal's structure or ground state is in some doubt; see the notes after the results.", "structure": {"cell": {"a": 7.959}, "sites": [["Sr", "8c", 0.25, 0.25, 0.25], ["Fe", "4a", 0, 0, 0], ["Ta", "4b", 0.5, 0.5, 0.5], ["O", "24e", 0.252, 0, 0]], "relaxed_in": "r²SCAN+U (U = 2.5 eV on Fe)", "starting_structure": "a calculated one from the Materials Project"}, "values": {"sites": {"Sr": {"Vzz_1e21_V_per_m2": 0.0}, "Fe": {"Vzz_1e21_V_per_m2": 0.0}, "Ta": {"Vzz_1e21_V_per_m2": -0.117, "asymmetry": 0.0, "isotope": "181Ta", "quadrupole_coupling_size_MHz": 8.95, "highest_NQR_line_MHz": 1.92}, "O": {"Vzz_1e21_V_per_m2": 1.97, "asymmetry": 0.0, "Vzz_axis": "along ⟨100⟩ (along its bonds to Fe and Ta)", "isotope": "17O", "quadrupole_coupling_size_MHz": 1.22, "highest_NQR_line_MHz": 0.367}}}, "ground_state": {"method": "r²SCAN+U", "program": "dft", "energy_above_hull_meV_per_atom": 7, "magnetic_order": "antiferromagnetic"}, "notes_on_the_results": {"notes": ["Among the atoms of O, Vzz lies along 3 different directions.", "By Löwdin's projections, O's p orbital along the axis of Vzz holds 1.65 electrons, and the two across it 1.70 each on average. These counts move charge from anions to cations, so they compare only between sites with like neighbours, and to about 0.03 electron. In our tests an imbalance of under 0.2 electron followed the gradient poorly.", "The remaining notes are on the crystal's structure and ground state.", "The crystal lies 7 meV per atom above another structure of this formula, one from the Materials Project in space group P2_1/c."]}, "run_times": {"this_property": ["r²SCAN+U single point with electric field gradients (20 atoms, 196 k-points, spin-polarised): 27 s on 16 vCPUs (Intel Xeon).", "r²SCAN+U single point (20 atoms, 196 k-points, spin-polarised): 24 s on 16 vCPUs (Intel Xeon).", "Together these used 14 vCPU-minutes."]}}